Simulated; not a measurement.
{"series": "Ru(EtCp)* + O* → Ru* + cyclo[C(CH2CH3)(O)CHCHCHCH]* (EtCp is ethylcyclopentadienyl, C7H9), on the clean faces of conductors", "what_changes": "the face", "about": "These values are gathered from the members' own records, and the series may have further members that aren't given here. A pair of members is compared in the methods that have both. The methods disagree on it if two put it in opposite orders, each by more than any stated margin, and it's otherwise too close to tell if one is within that margin. Signs are counted likewise. A percentage is null where the mean size is within the margin. Agreement between methods doesn't show that they're right.", "quantities": [{"quantity": "the reaction's energy, in eV", "methods_and_checks": ["Plane-wave PAW DFT. rev-vdW-DF2 made the structures and vibrations, from starts that learned potentials proposed, and r²SCAN+rVV10, optB88-vdW and RPBE are single points on those structures. optB88-vdW is close kin to rev-vdW-DF2, so their agreement shows little, and RPBE has no dispersion, so it binds large fragments too weakly. A star marks what is adsorbed. Each fragment is alone in its cell on a clean face, where a film that grows is crowded and rough. Energies are electronic, with no zero-point energy unless they say so. Against 9 binding energies of H, O and small molecules on Ru, Rh and Ir, derived from measurements, the mean absolute error was 0.33 eV (29% of the mean size) in rev-vdW-DF2, 0.49 (43%) in r²SCAN+rVV10, 0.33 (29%) in optB88-vdW and 0.29 (25%) in RPBE. In rev-vdW-DF2, all of them were too strong. RPBE's error is mostly that of NH₃ and two alkanes, which it binds too weakly or not at all. In rev-vdW-DF2, 7 differences between them of over 0.2 eV (0.61 on average) were 25% off, and 100% had the right sign. So rev-vdW-DF2 missed our pass mark (0.2 eV and 25%, with differences under 50% off and 85% right in sign). Trends between faces are barely tested. No measured case had a halogen, a precursor or a large ligand, or was on Mo or a compound. In all 26 whole reactions that were checked against tabulated enthalpies (of metal halides, carbonyls and RuO₄), all four methods put the way from the gaseous precursor to the film too far uphill, by a mean 1.6 to 1.9 eV a molecule (47% to 57% of the mean size). Their spread doesn't show this error, and how it's shared among the steps is unknown."], "members": [{"member": "Ru(0001)", "rev-vdW-DF2": 1.47, "r²SCAN+rVV10": 1.6, "optB88-vdW": 1.58, "RPBE": 2.01}, {"member": "Ru(10-15)", "note": "Ru(EtCp)* has a ring that lies on the slab, and holds its Ru by only one carbon, so it's well on the way to splitting.", "rev-vdW-DF2": 1.81, "r²SCAN+rVV10": 1.93, "optB88-vdW": 1.76, "RPBE": 1.96}], "agreement": {"margin": 0.05, "all methods but RPBE": {"on_each_member's_sign": {"agree": 2, "disagree": 0}, "on_each_pair's_order": {"agree": 1, "disagree": 0}}, "all methods": {"on_each_member's_sign": {"agree": 2, "disagree": 0}, "on_each_pair's_order": {"agree": 0, "disagree": 0, "too_close_to_tell": 1}}, "r²SCAN+rVV10 against rev-vdW-DF2": {"on_each_member's_sign": {"agree": 2, "disagree": 0}, "on_each_pair's_order": {"agree": 1, "disagree": 0}, "mean_difference": 0.125, "mean_absolute_difference_as_percent_of_the_mean_size": 7.6, "mean_absolute_difference_in_changes_between_members_as_percent_of_their_mean_size": 2.9}, "optB88-vdW against rev-vdW-DF2": {"on_each_member's_sign": {"agree": 2, "disagree": 0}, "on_each_pair's_order": {"agree": 1, "disagree": 0}, "mean_difference": 0.03, "mean_absolute_difference_as_percent_of_the_mean_size": 4.9, "mean_absolute_difference_in_changes_between_members_as_percent_of_their_mean_size": 47.1}, "RPBE against rev-vdW-DF2": {"on_each_member's_sign": {"agree": 2, "disagree": 0}, "on_each_pair's_order": {"agree": 0, "disagree": 0, "too_close_to_tell": 1}, "mean_difference": 0.345, "mean_absolute_difference_as_percent_of_the_mean_size": 21.0, "mean_absolute_difference_in_changes_between_members_as_percent_of_their_mean_size": 114.7}}}, {"quantity": "the barrier, as the rise from the reactants to the highest of them, the top and the products, in eV", "methods_and_checks": ["Plane-wave PAW DFT. rev-vdW-DF2 made the structures and vibrations, from starts that learned potentials proposed, and r²SCAN+rVV10, optB88-vdW and RPBE are single points on those structures. optB88-vdW is close kin to rev-vdW-DF2, so their agreement shows little, and RPBE has no dispersion, so it binds large fragments too weakly. A star marks what is adsorbed. Each fragment is alone in its cell on a clean face, where a film that grows is crowded and rough. Energies are electronic, with no zero-point energy unless they say so. Against 15 barriers of small molecules on Ru, Rh, Ir and NiAl, derived from measurements (three are those of functionals that match molecular beams, one of them RPBE), the mean absolute error was 0.41 eV (46% of the mean size) in rev-vdW-DF2, 0.50 (55%) in r²SCAN+rVV10, 0.35 (39%) in optB88-vdW and 0.16 (18%) in RPBE. On average rev-vdW-DF2 put the 7 from the gas 0.56 eV (77%) too low, the 5 splittings on the surface 0.29 eV (31%) too low and the 3 recombinations 0.28 eV (22%) too high. In rev-vdW-DF2, 29 differences between them of over 0.2 eV (0.87 on average) were 58% off, and 86% had the right sign. So rev-vdW-DF2 missed our pass mark (0.2 eV and 25%, with differences under 50% off and 85% right in sign). RPBE met it. Trends between faces are barely tested. No measured case had a halogen, a precursor or a large ligand, or was on Mo or a silicide. In all 26 whole reactions that were checked against tabulated enthalpies (of metal halides, carbonyls and RuO₄), all four methods put the way from the gaseous precursor to the film too far uphill, by a mean 1.6 to 1.9 eV a molecule (47% to 57% of the mean size). Their spread doesn't show this error, and how it's shared among the steps is unknown."], "members": [{"member": "Ru(0001)", "note": "On the lowest proposed path DFT couldn't converge this step's saddle, so the barrier is only an estimate, which may be too high or too low.", "rev-vdW-DF2": 2.27, "r²SCAN+rVV10": 2.42, "optB88-vdW": 2.34, "RPBE": 2.72}, {"member": "Ru(10-15)", "note": "Ru(EtCp)* has a ring that lies on the slab, and holds its Ru by only one carbon, so it's well on the way to splitting. ", "rev-vdW-DF2": 2.66, "r²SCAN+rVV10": 2.89, "optB88-vdW": 2.64, "RPBE": 2.44}], "agreement": {"margin": 0.05, "all methods but RPBE": {"on_each_member's_sign": {"agree": 2, "disagree": 0}, "on_each_pair's_order": {"agree": 1, "disagree": 0}}, "all methods": {"on_each_member's_sign": {"agree": 2, "disagree": 0}, "on_each_pair's_order": {"agree": 0, "disagree": 1}}, "r²SCAN+rVV10 against rev-vdW-DF2": {"on_each_member's_sign": {"agree": 2, "disagree": 0}, "on_each_pair's_order": {"agree": 1, "disagree": 0}, "mean_difference": 0.19, "mean_absolute_difference_as_percent_of_the_mean_size": 7.7, "mean_absolute_difference_in_changes_between_members_as_percent_of_their_mean_size": 20.5}, "optB88-vdW against rev-vdW-DF2": {"on_each_member's_sign": {"agree": 2, "disagree": 0}, "on_each_pair's_order": {"agree": 1, "disagree": 0}, "mean_difference": 0.025, "mean_absolute_difference_as_percent_of_the_mean_size": 1.8, "mean_absolute_difference_in_changes_between_members_as_percent_of_their_mean_size": 23.1}, "RPBE against rev-vdW-DF2": {"on_each_member's_sign": {"agree": 2, "disagree": 0}, "on_each_pair's_order": {"agree": 0, "disagree": 1}, "mean_difference": 0.115, "mean_absolute_difference_as_percent_of_the_mean_size": 13.6, "mean_absolute_difference_in_changes_between_members_as_percent_of_their_mean_size": 171.8}}}]}